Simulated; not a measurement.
{"formula": "CdSnAsP", "space_group": "I2_12_12_1", "property": "point defect", "of": {"defect": "As vacancy"}, "method": {"name": "DD-RSH-CAM supercell at one k-point, with the atoms held where r²SCAN+rVV10 left them after a search in PBEsol, and corrected for its size", "program": "VASP 6.6.1, with our DFT code for the band gap and the permittivities, and pydefect 0.10.1 for the correction", "known_error": "Seven anion vacancies' levels were 0.2 eV from measured ones on average."}, "notes": ["Those differ slightly, which adds to the error of any difference between the runs, and can by itself fail a check.", "Charges from +3 to −1 were calculated, in a supercell of 48 atoms whose images lie 11.2 Å apart. There, at one mean-value k-point, away from Γ, VASP relaxed twelve defect structures with PBEsol, and then, with r²SCAN+rVV10, the best at each charge that the defect held. A relaxation stops, often at its first step in the second functional, once it is predicted to gain under 4 meV more in the first or 8 meV in the second, and that gain is counted. One that runs out of steps may have up to 50 meV left. The size correction (after Kumagai and Oba) uses a static permittivity of 13.5 to 14.3 by axis, from our DFT code's perturbation theory with r²SCAN. That functional gives this crystal a direct gap of only 0.42 eV, so the permittivity is a rough one, from a coarse k-mesh that avoids the points of high symmetry."], "caution": "Some of these results are doubtful; see the notes after them.", "values": {"host_band_gap_eV": 0.78, "stable_charges": [0, -1], "transition_levels": [{"charges": "0/-1", "above_valence_band_eV": null, "below_conduction_band_eV": null}]}, "structure": {"cell": {"a": 5.967, "b": 6.04, "c": 11.78}, "sites": [["Cd", "4c", 0, 0.25, 0.1157], ["Sn", "4c", 0, 0.25, 0.6237], ["As", "4a", 0.2479, 0, 0.25], ["P", "4b", 0.25, 0.5122, 0]], "relaxed_in": "r²SCAN+rVV10", "starting_structure": "a calculated one, made by putting other elements into a structure from the Materials Project or the Crystallography Open Database and relaxing it with the learned potential PET-OMat"}, "ground_state": {"method": "r²SCAN+rVV10", "program": "our DFT code", "energy_above_hull_meV_per_atom": 4, "magnetic_order": "none"}, "notes_on_the_results": {"notes": ["VASP then ran DD-RSH-CAM on two of the defect's structures and on the perfect cell, with the atoms held. Those are the states that were stable in r²SCAN or might become so, and the hybrid hasn't tested any other charge. The valence-band top is the perfect cell's highest level, moved by r²SCAN's step from its k-point to the true top, and the gap of 0.8 eV is DD-RSH-CAM's by our DFT code. These values leave out spin–orbit coupling, which narrows the ground state's gap by 0.04 eV. DD-RSH-CAM's share of exact exchange falls from 100% at short range to 8% at long range, which is the inverse of the crystal's electronic permittivity, and is half way between at 0.4 Å.", "A carrier that is widely spread in r²SCAN isn't shown to be localised in the hybrid. In so small a cell its exchange with itself and the size correction then make its level too deep, so that isn't settled. In our tests such acceptors came out 0.15 to 0.35 eV deeper than measured.", "As the Fermi level rises through the gap, the defect's charge goes from 0 to −1. (0/−1) isn't settled, and came out 0.53 eV above the valence-band top and 0.25 eV below the conduction-band bottom. No positive state was found to be stable in the gap.", "Counting from the valence-band top, the study from r²SCAN+rVV10's energies, in HSE06's gap of 0.7 eV, has (0/−1) at 0.30 eV. That puts (0/−1) 0.45 eV below HSE06's conduction-band bottom.", "At a charge of 0, with one unpaired electron and 40% of the atoms' spin on two Sn, its 2 nearest Sn (at first 2.60 Å away) move about 0.4 Å inwards, and its 2 nearest Cd (at first 2.64 Å away) move about 0.15 Å outwards. At a charge of −1, its 2 nearest Sn (at first 2.60 Å away) move about 0.4 Å inwards, and its 2 nearest Cd (at first 2.64 Å away) move about 0.3 Å inwards.", "Another form of this crystal is 2 meV per atom lower, so this one may be unstable to a distortion that this supercell can't hold.", "The remaining notes are on the crystal's structure and ground state.", "In r²SCAN+rVV10, a gap as narrow as this crystal's is often half the real one, or less."]}, "run_times": {"this_property": ["Our DFT code, r²SCAN DFPT permittivity and Born charges with their ground state (8 atoms, 200 k-points, further k-points of its own for the field's response): 2.2 min on 16 vCPUs (AMD EPYC).", "Our DFT code, RPA@r²SCAN dielectric matrix at one q-point with its ground state (8 atoms, 4 k-points, 885 empty bands, 150 eV screening cutoff): 20 s on 16 vCPUs (AMD EPYC).", "Our DFT code, DD-RSH-CAM single point (8 atoms, 75 k-points): 98 s on 16 vCPUs (AMD EPYC).", "Our DFT code, r²SCAN single point, 2 runs (8 atoms): 11 s (48 k-points) and 15 s (200 k-points) on 4 vCPUs (AMD EPYC).", "Our DFT code, r²SCAN single point with band energies (8 atoms, 135 k-points, bands at 115 k-points): 12 s on 16 vCPUs (AMD EPYC).", "Our DFT code, r²SCAN single point with band energies, 2 runs (8 atoms, bands at 4 k-points): 9 s (5×5×5 k-mesh) and 16 s (135 k-points) on 4 vCPUs (AMD EPYC).", "Our DFT code, HSE06 single point (8 atoms, 75 k-points): 52 s on 16 vCPUs (AMD EPYC).", "Our DFT code, r²SCAN DFPT permittivity and Born charges with their ground state (8 atoms, 48 k-points): 4.8 min on 4 vCPUs (AMD EPYC).", "Our DFT code, r²SCAN DFPT Γ-point phonons with their ground state (8 atoms, 48 k-points): 12 min on 16 vCPUs (AMD EPYC).", "pydefect, finite-size charge corrections, 12 runs: 2 s each on 4 vCPUs (AMD EPYC), summing to 24 s.", "Its runs, timed or not, include those on the perfect crystal, and the semilocal search for the defect's structures."]}}